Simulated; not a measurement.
{"formula": "La4MnOSe6", "space_group": "P6_3mc", "property": "infrared spectrum", "method": {"name": "r²SCAN, from the harmonic vibrations at Γ and the Born charges, with those charges from Berry phases, and with the electronic permittivity in HSE06", "program": "dft", "known_error": "In our tests of r²SCAN on 200 measured infrared and Raman lines of 41 crystals, half of the frequencies were within 1.6% and nine in ten within 7%, soft ones worst, but no intensity was compared with a measurement; none of those tests was on a magnet."}, "notes": ["By symmetry, the optical modes are 12E2, seen in Raman spectra alone; 8A1 + 11E1, seen in both Raman and infrared spectra; and 3A2 + 9B1 + 3B2, seen in neither.", "Only a few kinds of bond are examined in naming a mode's motion, so it may also stretch others.", "The lines are at their harmonic, transverse frequencies. Stability away from Γ wasn't calculated. Intensities are areas, averaged over directions and for a mole of the formula as it's written. A relative one has the largest as 100, and is null where symmetry forbids the line. Brackets give the direction of the field that is absorbed. Only the main shares of the kinetic energy are given.", "The remaining notes are on the crystal's structure and ground state.", "r²SCAN can choose the wrong magnetic order, or give one to a crystal that really has none."], "caution": "Some of these results are doubtful; see the notes after them.", "values": {"infrared_active_lines": 19, "strongest_line_cm-1": 339, "its_intensity_km_per_mol": 1415, "total_intensity_km_per_mol": 5908, "highest_polar_longitudinal_frequency_cm-1": 369, "lines": [{"frequency_cm-1": 29, "symmetry": "E2", "relative_intensity": null, "raman_active": true, "kinetic_energy": "La 70%, Se 30%"}, {"frequency_cm-1": 57, "symmetry": "E1 (⊥ c)", "relative_intensity": 8, "raman_active": true, "kinetic_energy": "La 63%, Se 36%"}, {"frequency_cm-1": 59, "symmetry": "A2", "relative_intensity": null, "raman_active": false, "kinetic_energy": "La 82%, Se 18%"}, {"frequency_cm-1": 64, "symmetry": "B2", "relative_intensity": null, "raman_active": false, "kinetic_energy": "La 84%, Se 16%"}, {"frequency_cm-1": 68, "symmetry": "E2", "relative_intensity": null, "raman_active": true, "kinetic_energy": "Se 47%, La 26%, Mn 26%"}, {"frequency_cm-1": 68, "symmetry": "B1", "relative_intensity": null, "raman_active": false, "kinetic_energy": "La 84%"}, {"frequency_cm-1": 74, "symmetry": "A1 (∥ c)", "relative_intensity": 0, "raman_active": true, "kinetic_energy": "Mn 59%, Se 28%"}, {"frequency_cm-1": 75, "symmetry": "E2", "relative_intensity": null, "raman_active": true, "kinetic_energy": "La 65%, Se 31%"}, {"frequency_cm-1": 81, "symmetry": "E1 (⊥ c)", "relative_intensity": 0, "raman_active": true, "kinetic_energy": "Se 51%, La 29%, Mn 19%"}, {"frequency_cm-1": 85, "symmetry": "E1 (⊥ c)", "relative_intensity": 0, "raman_active": true, "kinetic_energy": "La 75%, Se 18%"}, {"frequency_cm-1": 89, "symmetry": "E2", "relative_intensity": null, "raman_active": true, "kinetic_energy": "La 58%, Se 34%"}, {"frequency_cm-1": 104, "symmetry": "E2", "relative_intensity": null, "raman_active": true, "kinetic_energy": "Se 60%, La 36%"}, {"frequency_cm-1": 106, "symmetry": "B2", "relative_intensity": null, "raman_active": false, "kinetic_energy": "Se 99%"}, {"frequency_cm-1": 107, "symmetry": "B1", "relative_intensity": null, "raman_active": false, "kinetic_energy": "Mn 51%, Se 41%"}, {"frequency_cm-1": 112, "symmetry": "A2", "relative_intensity": null, "raman_active": false, "kinetic_energy": "Se 100%"}, {"frequency_cm-1": 112, "symmetry": "E1 (⊥ c)", "relative_intensity": 29, "raman_active": true, "kinetic_energy": "La 50%, Se 48%"}, {"frequency_cm-1": 116, "symmetry": "E2", "relative_intensity": null, "raman_active": true, "kinetic_energy": "Se 89%"}, {"frequency_cm-1": 117, "symmetry": "E1 (⊥ c)", "relative_intensity": 14, "raman_active": true, "kinetic_energy": "La 51%, Se 49%"}, {"frequency_cm-1": 119, "symmetry": "A1 (∥ c)", "relative_intensity": 21, "raman_active": true, "kinetic_energy": "Se 67%, Mn 24%"}, {"frequency_cm-1": 126, "symmetry": "A1 (∥ c)", "relative_intensity": 63, "raman_active": true, "kinetic_energy": "Se 59%, La 39%"}, {"frequency_cm-1": 127, "symmetry": "E1 (⊥ c)", "relative_intensity": 82, "raman_active": true, "kinetic_energy": "Se 60%, La 39%"}, {"frequency_cm-1": 128, "symmetry": "B1", "relative_intensity": null, "raman_active": false, "kinetic_energy": "Se 86%"}, {"frequency_cm-1": 130, "symmetry": "A1 (∥ c)", "relative_intensity": 3, "raman_active": true, "kinetic_energy": "Se 59%, La 41%"}, {"frequency_cm-1": 131, "symmetry": "E2", "relative_intensity": null, "raman_active": true, "kinetic_energy": "Se 62%, La 36%"}, {"frequency_cm-1": 133, "symmetry": "E1 (⊥ c)", "relative_intensity": 4, "raman_active": true, "kinetic_energy": "Se 82%"}, {"frequency_cm-1": 134, "symmetry": "E2", "relative_intensity": null, "raman_active": true, "kinetic_energy": "Se 64%, Mn 30%"}, {"frequency_cm-1": 146, "symmetry": "A1 (∥ c)", "relative_intensity": 0, "raman_active": true, "kinetic_energy": "Se 57%, La 40%"}, {"frequency_cm-1": 148, "symmetry": "B1", "relative_intensity": null, "raman_active": false, "kinetic_energy": "La 83%, Se 15%"}, {"frequency_cm-1": 151, "symmetry": "E2", "relative_intensity": null, "raman_active": true, "kinetic_energy": "Se 60%, Mn 25%, La 15%"}, {"frequency_cm-1": 152, "symmetry": "E1 (⊥ c)", "relative_intensity": 10, "raman_active": true, "kinetic_energy": "Se 90%"}, {"frequency_cm-1": 156, "symmetry": "B1", "relative_intensity": null, "raman_active": false, "kinetic_energy": "Se 73%, La 25%"}, {"frequency_cm-1": 157, "symmetry": "E2", "relative_intensity": null, "raman_active": true, "kinetic_energy": "Se 48%, La 47%"}, {"frequency_cm-1": 158, "symmetry": "A2", "relative_intensity": null, "raman_active": false, "kinetic_energy": "Se 82%, La 18%"}, {"frequency_cm-1": 161, "symmetry": "B1", "relative_intensity": null, "raman_active": false, "kinetic_energy": "Se 67%, Mn 20%"}, {"frequency_cm-1": 164, "symmetry": "B2", "relative_intensity": null, "raman_active": false, "kinetic_energy": "Se 86%"}, {"frequency_cm-1": 166, "symmetry": "A1 (∥ c)", "relative_intensity": 0, "raman_active": true, "kinetic_energy": "Se 74%, La 19%"}, {"frequency_cm-1": 171, "symmetry": "E1 (⊥ c)", "relative_intensity": 4, "raman_active": true, "kinetic_energy": "Se 71%"}, {"frequency_cm-1": 171, "symmetry": "E2", "relative_intensity": null, "raman_active": true, "kinetic_energy": "Se 73%, La 25%"}, {"frequency_cm-1": 173, "symmetry": "B1", "relative_intensity": null, "raman_active": false, "kinetic_energy": "Se 78%"}, {"frequency_cm-1": 181, "symmetry": "E1 (⊥ c)", "relative_intensity": 19, "raman_active": true, "kinetic_energy": "Se 48%, Mn 37%"}, {"frequency_cm-1": 194, "symmetry": "A1 (∥ c)", "relative_intensity": 0, "raman_active": true, "kinetic_energy": "La 87%"}, {"frequency_cm-1": 204, "symmetry": "B1", "relative_intensity": null, "raman_active": false, "kinetic_energy": "La 64%, Se 26%"}, {"frequency_cm-1": 326, "symmetry": "B1", "relative_intensity": null, "raman_active": false, "kinetic_energy": "O 96%", "motion": "stretches La–O"}, {"frequency_cm-1": 328, "symmetry": "A1 (∥ c)", "relative_intensity": 59, "raman_active": true, "kinetic_energy": "O 98%", "motion": "stretches La–O"}, {"frequency_cm-1": 339, "symmetry": "E1 (⊥ c)", "relative_intensity": 100, "raman_active": true, "kinetic_energy": "O 95%", "motion": "stretches La–O"}, {"frequency_cm-1": 345, "symmetry": "E2", "relative_intensity": null, "raman_active": true, "kinetic_energy": "O 95%", "motion": "stretches La–O"}]}, "structure": {"cell": {"a": 9.814, "c": 7.114}, "sites": [["La", "2b", "1/3", "2/3", 0], ["La", "6c", 0.1999, 0.8001, 0.4524], ["Mn", "2a", 0, 0, 0.2789], ["O", "2b", "1/3", "2/3", 0.3362], ["Se", "6c", 0.1247, 0.8753, 0.0552], ["Se", "6c", 0.47, 0.53, 0.7373]], "relaxed_in": "r²SCAN", "starting_structure": "a measured one from the Crystallography Open Database"}, "ground_state": {"method": "r²SCAN", "program": "dft", "energy_above_hull_meV_per_atom": 5, "magnetic_order": "antiferromagnetic"}, "notes_on_the_results": {"notes": ["Those differ slightly, which adds to the error of any difference between the runs, and can by itself fail a check.", "The field's k-mesh was a little too coarse. So HSE06's response is corrected by half of the change that PBEsol+U shows from that mesh to a converged one, since HSE06's electronic permittivity changed by about that share in our tests. Uncorrected, the mean electronic permittivity is 7.17. In our tests HSE06's electronic permittivity was 5% below the measured one in MnO, and 7 to 25% below PBEsol+U's in four oxides.", "The second strongest line, at 127 cm⁻¹, is 82% as strong as the strongest, so a small error could make them change places.", "The Born charges, as means over directions and each element's atoms, are 4.37 for La, 2.44 for Mn, −3.54 for O and −2.73 for Se. A line's dipole needn't follow from the mean Born charges, since their principal values run from 2.09 to 3.15 for Mn.", "The remaining notes are on the crystal's structure and ground state.", "Without a U, the gap in r²SCAN of a compound with moments on an open d shell can be several times too narrow."]}, "run_times": {"this_property": ["r²SCAN finite-difference Γ-point phonons with their ground state (24 atoms, 36 k-points, spin-polarised): 27 min on 16 vCPUs (AMD EPYC).", "r²SCAN single point with Berry-phase polarisation, 19 runs (24 atoms, 36 k-points, spin-polarised): 2.9 to 9.2 min each on 16 vCPUs (AMD EPYC), summing to 86 min.", "HSE06 single point (24 atoms, 12 k-points, spin-polarised): 2.6 min on 16 vCPUs (AMD EPYC).", "HSE06 DFPT permittivity and Born charges with their ground state (24 atoms, 12 k-points, spin-polarised): 30 min on 32 vCPUs (AMD EPYC).", "PBEsol+U single point (24 atoms, 36 k-points, spin-polarised): 79 s on 4 vCPUs (AMD EPYC).", "PBEsol+U single point (24 atoms, 96 k-points, spin-polarised): 23 s on 16 vCPUs (AMD EPYC).", "PBEsol+U single point with band energies, 3 runs (24 atoms, 96 k-points, spin-polarised): from 69 s (bands at 21 k-points) to 2.4 min (bands at 75 k-points) on 16 vCPUs (AMD EPYC), summing to 5.2 min.", "PBEsol+U DFPT permittivity and Born charges with their ground state (24 atoms, 12 k-points, spin-polarised): 3.9 min on 16 vCPUs (AMD EPYC).", "PBEsol+U DFPT permittivity and Born charges with their ground state (24 atoms, 36 k-points, further k-points of its own for the field's response, spin-polarised): 3.6 min on 16 vCPUs (AMD EPYC).", "Together these used 50 vCPU-hours."]}}